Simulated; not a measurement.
{"formula": "La4Cu6MnS10", "space_group": "P-1", "property": "shifts of the vibrations at Γ with pressure", "method": {"name": "harmonic modes at Γ, from force constants by displacements in r²SCAN, in cells with 2% less and more volume, with the shape and atoms relaxed, in the same magnetic order", "program": "The DFT code, with our own scripts for the modes and their slopes", "known_error": "We haven't tested a magnet's slopes against measurement, but in 14 insulators without moments, half of 62 measured slopes, all under 10 cm⁻¹ per GPa, were met within 0.4."}, "notes": ["A Grüneisen parameter is −d ln ν/d ln V, and a slope is that times the frequency over the bulk modulus, both at zero pressure and 0 K.", "In our tests, two codes' Grüneisen parameters differed by up to 0.15 for lines above 170 cm⁻¹, and mostly by up to 0.4 for those from 90 to 150, and none under 90 was compared. For a line near 90 cm⁻¹ that pressure softens fast, they were −5.9 and −4.4.", "Polar modes are taken at their transverse frequencies.", "The cell's angles change too, so the axes' changes needn't add up to the volume's.", "The remaining notes are on the crystal's structure and ground state.", "r²SCAN can choose the wrong magnetic order, or give one to a crystal that really has none."], "caution": "The crystal's structure or ground state is in some doubt; see the notes after the results.", "structure": {"cell": {"a": 6.604, "b": 7.301, "c": 8.822, "alpha": 83.56, "beta": 74.3, "gamma": 89.86}, "sites": [["La", "2i", 0.2234, 0.426, 0.6722], ["La", "2i", 0.4421, 0.0899, 0.2523], ["Cu", "2i", 0.057, 0.8391, 0.5492], ["Cu", "2i", 0.1671, 0.4041, 0.0734], ["Cu", "2i", 0.2764, 0.7039, 0.1543], ["Mn", "1a", 0, 0, 0], ["S", "2i", 0.0293, 0.9142, 0.283], ["S", "2i", 0.1802, 0.4069, 0.3315], ["S", "2i", 0.1804, 0.6924, 0.9187], ["S", "2i", 0.372, 0.2056, 0.9258], ["S", "2i", 0.41, 0.7707, 0.4997]], "relaxed_in": "r²SCAN", "starting_structure": "a measured one from the Crystallography Open Database"}, "values": {"highest_mode_slope_cm-1_per_GPa": 6.3, "highest_mode_gruneisen_parameter": 1.46, "least_gruneisen_parameter_of_modes_from_50_cm-1": 1.0, "modes": [{"frequency_cm-1": 54, "symmetry": "Ag", "allowed_in": "Raman", "gruneisen_parameter": 3.5, "slope_cm-1_per_GPa": 2.4, "kinetic_energy_and_motion": "Cu 92%"}, {"frequency_cm-1": 61, "symmetry": "Au", "allowed_in": "infrared", "gruneisen_parameter": 5.8, "slope_cm-1_per_GPa": 4.5, "kinetic_energy_and_motion": "Mn 57%, La 20%, Cu 18%"}, {"frequency_cm-1": 67, "symmetry": "Au", "allowed_in": "infrared", "gruneisen_parameter": 3.5, "slope_cm-1_per_GPa": 3.0, "kinetic_energy_and_motion": "Cu 65%, Mn 21%"}, {"frequency_cm-1": 70, "symmetry": "Ag", "allowed_in": "Raman", "gruneisen_parameter": 2.6, "slope_cm-1_per_GPa": 2.3, "kinetic_energy_and_motion": "Cu 60%, La 34%"}, {"frequency_cm-1": 73, "symmetry": "Au", "allowed_in": "infrared", "gruneisen_parameter": 1.1, "slope_cm-1_per_GPa": 1.0, "kinetic_energy_and_motion": "Cu 67%, La 24%"}, {"frequency_cm-1": 74, "symmetry": "Ag", "allowed_in": "Raman", "gruneisen_parameter": 2.3, "slope_cm-1_per_GPa": 2.2, "kinetic_energy_and_motion": "Cu 71%, La 25%"}, {"frequency_cm-1": 76, "symmetry": "Au", "allowed_in": "infrared", "gruneisen_parameter": 3.1, "slope_cm-1_per_GPa": 3.0, "kinetic_energy_and_motion": "Cu 77%"}, {"frequency_cm-1": 80, "symmetry": "Ag", "allowed_in": "Raman", "gruneisen_parameter": 1.0, "slope_cm-1_per_GPa": 1.0, "kinetic_energy_and_motion": "La 61%, Cu 29%"}, {"frequency_cm-1": 84, "symmetry": "Ag", "allowed_in": "Raman", "gruneisen_parameter": 1.4, "slope_cm-1_per_GPa": 1.6, "kinetic_energy_and_motion": "Cu 46%, La 43%"}, {"frequency_cm-1": 88, "symmetry": "Au", "allowed_in": "infrared", "gruneisen_parameter": 1.3, "slope_cm-1_per_GPa": 1.5, "kinetic_energy_and_motion": "Cu 47%, La 31%, Mn 15%"}, {"frequency_cm-1": 90, "symmetry": "Ag", "allowed_in": "Raman", "gruneisen_parameter": 2.1, "slope_cm-1_per_GPa": 2.5, "kinetic_energy_and_motion": "La 79%"}, {"frequency_cm-1": 92, "symmetry": "Ag", "allowed_in": "Raman", "gruneisen_parameter": 1.8, "slope_cm-1_per_GPa": 2.1, "kinetic_energy_and_motion": "Cu 72%, La 17%"}, {"frequency_cm-1": 93, "symmetry": "Au", "allowed_in": "infrared", "gruneisen_parameter": 1.8, "slope_cm-1_per_GPa": 2.2, "kinetic_energy_and_motion": "Cu 60%, La 18%"}, {"frequency_cm-1": 95, "symmetry": "Au", "allowed_in": "infrared", "gruneisen_parameter": 1.8, "slope_cm-1_per_GPa": 2.2, "kinetic_energy_and_motion": "La 69%, Mn 15%"}, {"frequency_cm-1": 97, "symmetry": "Au", "allowed_in": "infrared", "gruneisen_parameter": 2.3, "slope_cm-1_per_GPa": 2.9, "kinetic_energy_and_motion": "Cu 55%, La 35%"}, {"frequency_cm-1": 98, "symmetry": "Ag", "allowed_in": "Raman", "gruneisen_parameter": 2.0, "slope_cm-1_per_GPa": 2.5, "kinetic_energy_and_motion": "Cu 67%, La 21%"}, {"frequency_cm-1": 104, "symmetry": "Au", "allowed_in": "infrared", "gruneisen_parameter": 1.9, "slope_cm-1_per_GPa": 2.5, "kinetic_energy_and_motion": "Cu 45%, La 38%"}, {"frequency_cm-1": 105, "symmetry": "Ag", "allowed_in": "Raman", "gruneisen_parameter": 1.1, "slope_cm-1_per_GPa": 1.5, "kinetic_energy_and_motion": "Cu 52%, La 35%"}, {"frequency_cm-1": 111, "symmetry": "Ag", "allowed_in": "Raman", "gruneisen_parameter": 1.4, "slope_cm-1_per_GPa": 2.0, "kinetic_energy_and_motion": "Cu 75%"}, {"frequency_cm-1": 112, "symmetry": "Au", "allowed_in": "infrared", "gruneisen_parameter": 1.4, "slope_cm-1_per_GPa": 2.1, "kinetic_energy_and_motion": "Cu 52%, La 24%"}, {"frequency_cm-1": 115, "symmetry": "Ag", "allowed_in": "Raman", "gruneisen_parameter": 1.5, "slope_cm-1_per_GPa": 2.2, "kinetic_energy_and_motion": "La 56%, Cu 36%"}, {"frequency_cm-1": 118, "symmetry": "Au", "allowed_in": "infrared", "gruneisen_parameter": 1.4, "slope_cm-1_per_GPa": 2.2, "kinetic_energy_and_motion": "Cu 44%, Mn 30%, La 22%"}, {"frequency_cm-1": 120, "symmetry": "Ag", "allowed_in": "Raman", "gruneisen_parameter": 1.3, "slope_cm-1_per_GPa": 2.0, "kinetic_energy_and_motion": "La 46%, Cu 44%"}, {"frequency_cm-1": 129, "symmetry": "Ag", "allowed_in": "Raman", "gruneisen_parameter": 1.4, "slope_cm-1_per_GPa": 2.3, "kinetic_energy_and_motion": "La 50%, Cu 41%"}, {"frequency_cm-1": 133, "symmetry": "Au", "allowed_in": "infrared", "gruneisen_parameter": 2.0, "slope_cm-1_per_GPa": 3.4, "kinetic_energy_and_motion": "Mn 36%, Cu 31%, La 24%"}, {"frequency_cm-1": 139, "symmetry": "Au", "allowed_in": "infrared", "gruneisen_parameter": 1.4, "slope_cm-1_per_GPa": 2.4, "kinetic_energy_and_motion": "Cu 36%, La 34%, Mn 22%"}, {"frequency_cm-1": 139, "symmetry": "Ag", "allowed_in": "Raman", "gruneisen_parameter": 1.6, "slope_cm-1_per_GPa": 2.8, "kinetic_energy_and_motion": "La 46%, Cu 40%"}, {"frequency_cm-1": 141, "symmetry": "Au", "allowed_in": "infrared", "gruneisen_parameter": 1.9, "slope_cm-1_per_GPa": 3.3, "kinetic_energy_and_motion": "Cu 78%"}, {"frequency_cm-1": 145, "symmetry": "Ag", "allowed_in": "Raman", "gruneisen_parameter": 1.5, "slope_cm-1_per_GPa": 2.8, "kinetic_energy_and_motion": "Cu 47%, La 39%"}, {"frequency_cm-1": 160, "symmetry": "Au", "allowed_in": "infrared", "gruneisen_parameter": 1.4, "slope_cm-1_per_GPa": 2.9, "kinetic_energy_and_motion": "La 62%, Cu 16%, Mn 16%"}, {"frequency_cm-1": 174, "symmetry": "Au", "allowed_in": "infrared", "gruneisen_parameter": 2.43, "slope_cm-1_per_GPa": 5.4, "kinetic_energy_and_motion": "S 71%; stretches Cu–S"}, {"frequency_cm-1": 179, "symmetry": "Ag", "allowed_in": "Raman", "gruneisen_parameter": 2.44, "slope_cm-1_per_GPa": 5.6, "kinetic_energy_and_motion": "S 84%"}, {"frequency_cm-1": 189, "symmetry": "Au", "allowed_in": "infrared", "gruneisen_parameter": 2.22, "slope_cm-1_per_GPa": 5.4, "kinetic_energy_and_motion": "S 83%"}, {"frequency_cm-1": 196, "symmetry": "Au", "allowed_in": "infrared", "gruneisen_parameter": 2.29, "slope_cm-1_per_GPa": 5.8, "kinetic_energy_and_motion": "S 76%; stretches Cu–S"}, {"frequency_cm-1": 197, "symmetry": "Ag", "allowed_in": "Raman", "gruneisen_parameter": 1.75, "slope_cm-1_per_GPa": 4.4, "kinetic_energy_and_motion": "S 88%"}, {"frequency_cm-1": 200, "symmetry": "Au", "allowed_in": "infrared", "gruneisen_parameter": 2.49, "slope_cm-1_per_GPa": 6.4, "kinetic_energy_and_motion": "S 76%; stretches Cu–S"}, {"frequency_cm-1": 207, "symmetry": "Au", "allowed_in": "infrared", "gruneisen_parameter": 1.41, "slope_cm-1_per_GPa": 3.7, "kinetic_energy_and_motion": "S 89%"}, {"frequency_cm-1": 213, "symmetry": "Ag", "allowed_in": "Raman", "gruneisen_parameter": 2.06, "slope_cm-1_per_GPa": 5.6, "kinetic_energy_and_motion": "S 91%; stretches Cu–S"}, {"frequency_cm-1": 216, "symmetry": "Ag", "allowed_in": "Raman", "gruneisen_parameter": 2.03, "slope_cm-1_per_GPa": 5.6, "kinetic_energy_and_motion": "S 85%; stretches Cu–S"}, {"frequency_cm-1": 221, "symmetry": "Au", "allowed_in": "infrared", "gruneisen_parameter": 1.19, "slope_cm-1_per_GPa": 3.4, "kinetic_energy_and_motion": "S 94%"}, {"frequency_cm-1": 222, "symmetry": "Ag", "allowed_in": "Raman", "gruneisen_parameter": 1.02, "slope_cm-1_per_GPa": 2.9, "kinetic_energy_and_motion": "S 91%"}, {"frequency_cm-1": 225, "symmetry": "Au", "allowed_in": "infrared", "gruneisen_parameter": 1.51, "slope_cm-1_per_GPa": 4.3, "kinetic_energy_and_motion": "S 84%; stretches Cu–S"}, {"frequency_cm-1": 229, "symmetry": "Ag", "allowed_in": "Raman", "gruneisen_parameter": 1.53, "slope_cm-1_per_GPa": 4.5, "kinetic_energy_and_motion": "S 84%; stretches Cu–S"}, {"frequency_cm-1": 234, "symmetry": "Ag", "allowed_in": "Raman", "gruneisen_parameter": 1.5, "slope_cm-1_per_GPa": 4.5, "kinetic_energy_and_motion": "S 92%"}, {"frequency_cm-1": 241, "symmetry": "Au", "allowed_in": "infrared", "gruneisen_parameter": 2.0, "slope_cm-1_per_GPa": 6.2, "kinetic_energy_and_motion": "S 88%; stretches Cu–S"}, {"frequency_cm-1": 244, "symmetry": "Ag", "allowed_in": "Raman", "gruneisen_parameter": 1.56, "slope_cm-1_per_GPa": 4.9, "kinetic_energy_and_motion": "S 91%"}, {"frequency_cm-1": 251, "symmetry": "Au", "allowed_in": "infrared", "gruneisen_parameter": 1.72, "slope_cm-1_per_GPa": 5.5, "kinetic_energy_and_motion": "S 92%"}, {"frequency_cm-1": 256, "symmetry": "Ag", "allowed_in": "Raman", "gruneisen_parameter": 1.54, "slope_cm-1_per_GPa": 5.0, "kinetic_energy_and_motion": "S 94%"}, {"frequency_cm-1": 261, "symmetry": "Au", "allowed_in": "infrared", "gruneisen_parameter": 1.71, "slope_cm-1_per_GPa": 5.7, "kinetic_energy_and_motion": "S 90%; stretches Cu–S"}, {"frequency_cm-1": 264, "symmetry": "Au", "allowed_in": "infrared", "gruneisen_parameter": 1.34, "slope_cm-1_per_GPa": 4.5, "kinetic_energy_and_motion": "S 93%; stretches Cu–S"}, {"frequency_cm-1": 272, "symmetry": "Ag", "allowed_in": "Raman", "gruneisen_parameter": 1.67, "slope_cm-1_per_GPa": 5.8, "kinetic_energy_and_motion": "S 91%; stretches Cu–S"}, {"frequency_cm-1": 274, "symmetry": "Au", "allowed_in": "infrared", "gruneisen_parameter": 1.53, "slope_cm-1_per_GPa": 5.4, "kinetic_energy_and_motion": "S 95%; stretches Cu–S"}, {"frequency_cm-1": 279, "symmetry": "Au", "allowed_in": "infrared", "gruneisen_parameter": 1.55, "slope_cm-1_per_GPa": 5.5, "kinetic_energy_and_motion": "S 93%; stretches Cu–S"}, {"frequency_cm-1": 280, "symmetry": "Ag", "allowed_in": "Raman", "gruneisen_parameter": 1.21, "slope_cm-1_per_GPa": 4.3, "kinetic_energy_and_motion": "S 92%; stretches Cu–S"}, {"frequency_cm-1": 289, "symmetry": "Ag", "allowed_in": "Raman", "gruneisen_parameter": 1.36, "slope_cm-1_per_GPa": 5.0, "kinetic_energy_and_motion": "S 94%; stretches Cu–S"}, {"frequency_cm-1": 294, "symmetry": "Ag", "allowed_in": "Raman", "gruneisen_parameter": 1.52, "slope_cm-1_per_GPa": 5.7, "kinetic_energy_and_motion": "S 96%; stretches Cu–S"}, {"frequency_cm-1": 303, "symmetry": "Ag", "allowed_in": "Raman", "gruneisen_parameter": 1.54, "slope_cm-1_per_GPa": 6.0, "kinetic_energy_and_motion": "S 91%; stretches Cu–S"}, {"frequency_cm-1": 306, "symmetry": "Au", "allowed_in": "infrared", "gruneisen_parameter": 1.12, "slope_cm-1_per_GPa": 4.4, "kinetic_energy_and_motion": "S 95%; stretches Cu–S"}, {"frequency_cm-1": 335, "symmetry": "Au", "allowed_in": "infrared", "gruneisen_parameter": 1.45, "slope_cm-1_per_GPa": 6.2, "kinetic_energy_and_motion": "S 90%; stretches Cu–S"}, {"frequency_cm-1": 338, "symmetry": "Ag", "allowed_in": "Raman", "gruneisen_parameter": 1.46, "slope_cm-1_per_GPa": 6.3, "kinetic_energy_and_motion": "S 93%; stretches Cu–S"}], "bulk_modulus_GPa": 78, "percent_change_of_axes_for_1_percent_of_volume": {"a": 0.49, "b": 0.21, "c": 0.3}}, "ground_state": {"method": "r²SCAN", "program": "dft", "energy_above_hull_meV_per_atom": 6, "magnetic_order": "antiferromagnetic"}, "notes_on_the_results": {"notes": ["A separate calculation of its harmonic spectrum, by frozen waves, found no imaginary mode at its own wavevectors.", "The remaining notes are on the crystal's structure and ground state.", "Without a U, the gap in r²SCAN of a compound with moments on an open d shell can be several times too narrow."]}, "run_times": {"this_property": ["r²SCAN relaxation in a fixed cell, 11 runs (42 atoms, 48 k-points, spin-polarised): from 66 s (2 steps) to 2.5 min (5 steps) on 16 vCPUs (AMD EPYC), summing to 22 min.", "r²SCAN finite-difference Γ-point phonons with their ground state, 3 runs (42 atoms, 3×3×3 k-mesh, spin-polarised): 46 to 87 min each on 16 vCPUs, summing to 3.4 h.", "Together these used 60 vCPU-hours."]}}